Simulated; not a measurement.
{"formula": "Cu(O2)F", "space_group": "C222_1", "property": "lattice thermal conductivity", "of": {"temperature_K": 300}, "method": {"name": "the phonons' Boltzmann equation with three-phonon, four-phonon and isotope scattering but none by electrons, and wave-like tunnelling between branches, on forces from r²SCAN+rVV10", "program": "The DFT code, phono3py 4.13 and FourPhonon 1.3, with our own scripts for the force constants", "known_error": "In our test on six metals, against the lattice's part in published calculations that have the electrons' scattering, three came within 15% and three were about 2 to 4 times too high, and four carbides and nitrides that we checked for their high values were 4 to 9 times too high."}, "notes": ["The crystal is taken as perfectly ordered, and any mixing of its elements on one kind of site, as in a solid solution, would usually lower the conductivity, and greatly if their masses differ widely.", "The conductivity is a mean over directions, for the perfect lattice as it is at 0 K, whether or not that survives to this temperature.", "The force constants were fitted to the forces in 178 randomly displaced supercells, without the long-range forces of Born charges, which need a gap.", "The strongest bonds set the cubic forces' share, which says little of a loosely held atom.", "The carriers' medians are weighted by the heat that each mode carries, and that of the free path needn't be the product of the other two. These medians follow whichever modes still carry the heat, so more scattering can raise them.", "The carriers' speed along a direction is only its part that way, and the figures that name no direction are of the mean.", "Branches are counted from the lowest at each wavevector.", "The phonons' mesh has 1,386 wavevectors, and a listed mode's share of the heat is that of all its equivalent wavevectors together. The modes nearest Γ also stand for the longer waves that the mesh misses, so their shares, and those of the lowest frequencies, depend on the mesh.", "Tunnelling between branches is in the conductivity, and is left out of the shares of the heat and of the medians.", "The heat capacity and the diffusivity too are the vibrations' alone.", "The supercells' electrons are smeared by 0.2 eV, which weakens any anomaly that comes from the Fermi surface.", "Wavevectors q are in the reciprocal axes of the conventional cell.", "The remaining notes are on the crystal's structure and ground state.", "r²SCAN+rVV10 puts Cu's and Ag's filled d levels too high, so such a compound's gap is typically 0.8 to 1.5 eV too narrow, and can close."], "caution": "The crystal's structure or ground state is in some doubt; see the notes after the results.", "structure": {"cell": {"a": 6.263, "b": 5.737, "c": 4.546}, "sites": [["Cu", "4a", 0.2145, 0, 0], ["O", "8c", 0.1026, 0.3639, 0.7719], ["F", "4b", 0, 0.1224, 0.25]], "relaxed_in": "r²SCAN+rVV10", "starting_structure": "a calculated one from the Alexandria database"}, "values": {"conductivity_W_per_m_K": 9.3, "conductivity_by_axis_W_per_m_K": {"a": 17, "b": 2.9, "c": 8.4}, "isotopically_pure_conductivity_W_per_m_K": 9.4, "conductivity_in_100_nm_grains_W_per_m_K": 7.0, "conductivity_by_axis_within_one_100_nm_grain_W_per_m_K": {"a": 12, "b": 2.1, "c": 6.3}, "frequency_below_which_heat_is_carried_in_100_nm_grains_cm-1": {"50%": 94, "90%": 216}, "percent_of_heat_by_the_lowest_three_branches_in_100_nm_grains": 58, "lattice_thermal_diffusivity_mm2_per_s": 3.0, "isochoric_heat_capacity_MJ_per_m3_K": 3.07, "heat_carriers": {"median_free_path_nm": 22, "median_speed_km_per_s": 3.3, "median_lifetime_ps": 6.6, "percent_of_heat_capacity_that_carries_half_the_heat": 2.1}, "heat_carriers_along_the_best_direction": {"median_speed_km_per_s": 3.9, "median_lifetime_ps": 5.9, "percent_of_heat_capacity_that_carries_half_the_heat": 1.2}, "heat_carriers_along_the_worst_direction": {"median_speed_km_per_s": 1.6, "median_lifetime_ps": 7.4, "percent_of_heat_capacity_that_carries_half_the_heat": 0.6}, "frequency_below_which_heat_is_carried_cm-1": {"50%": 80, "90%": 182}, "percent_of_heat_by_frequency_cm-1": {"0 to 50": 18, "50 to 75": 26, "75 to 100": 19, "100 to 125": 8, "125 to 150": 10, "150 to 175": 9, "175 to 200": 2, "200 to 225": 2, "225 to 250": 2, "over 250": 5}, "percent_of_heat_by_branch": {"1": 23, "2": 21, "3": 21, "4": 10, "5": 11, "6": 3, "7 to 24": 10}, "modes_that_carry_the_most_heat": [{"branch": 3, "at": "q = (1/7, 1/9, 0)", "equivalent_wavevectors": 4, "frequency_cm-1": 62, "speed_km_per_s": 7.7, "lifetime_ps": 20, "percent_of_heat": 3.1}, {"branch": 3, "at": "q = (1/7, 0, 0)", "equivalent_wavevectors": 2, "frequency_cm-1": 61, "speed_km_per_s": 7.9, "lifetime_ps": 22, "percent_of_heat": 2.3}, {"branch": 3, "at": "q = (1/7, 1/9, 1/11)", "equivalent_wavevectors": 8, "frequency_cm-1": 73, "speed_km_per_s": 6.8, "lifetime_ps": 11, "percent_of_heat": 2.3}, {"branch": 3, "at": "q = (1/7, 0, 1/11)", "equivalent_wavevectors": 4, "frequency_cm-1": 71, "speed_km_per_s": 7.2, "lifetime_ps": 13, "percent_of_heat": 1.7}, {"branch": 3, "at": "q = (0, 0, 1/11)", "equivalent_wavevectors": 2, "frequency_cm-1": 36, "speed_km_per_s": 5.3, "lifetime_ps": 39, "percent_of_heat": 1.5}, {"branch": 3, "at": "q = (1/7, 2/9, 0)", "equivalent_wavevectors": 4, "frequency_cm-1": 66, "speed_km_per_s": 7.0, "lifetime_ps": 14, "percent_of_heat": 1.4}, {"branch": 2, "at": "q = (0, 1/9, 1/11)", "equivalent_wavevectors": 4, "frequency_cm-1": 27, "speed_km_per_s": 3.5, "lifetime_ps": 40, "percent_of_heat": 1.2}, {"branch": 2, "at": "q = (1/7, 0, 1/11)", "equivalent_wavevectors": 4, "frequency_cm-1": 37, "speed_km_per_s": 3.6, "lifetime_ps": 32, "percent_of_heat": 1.1}], "heat_capacity_weighted_anharmonic_linewidth_percent_of_frequency": 1.7, "cubic_forces_at_classical_thermal_displacements_percent_of_harmonic": 16, "four_phonon_percent_of_heat_carrying_phonons_scattering": 10, "tunnelling_percent_of_conductivity": 3}, "ground_state": {"method": "r²SCAN+rVV10", "program": "dft", "energy_above_hull_meV_per_atom": 129, "magnetic_order": "none"}, "notes_on_the_results": {"notes": ["In r²SCAN+rVV10 the crystal has no gap, or one of under 0.1 eV. Heat that electrons carry, which is most of a good metal's, is left out, and so is their scattering of phonons. In our test, InAs, InSb and black phosphorus, whose calculated gaps are under 0.1 eV, came within 13% of their measured conductivities. Cu, TiC and θ-TaN came within 15% of the lattice's part in published calculations that have that scattering, but W was 4 times as high. Al was about 2 to 3.5 times as high as published even without it. TiN, HfN, TaC and NbC, which were checked for their high values, were 4 to 9 times as high as published lattice parts.", "The conductivity would be 12% higher without four-phonon scattering, and unchanged in the relaxation-time approximation.", "Our own correction for the longest sound waves, which phono3py's mesh samples poorly, gives 9% of the conductivity.", "The grains' walls are taken to scatter every phonon. The conductivity in grains includes 0.25 W/(m K) of tunnelling, which was calculated again with the walls' scattering added to the modes' widths. The values by axis within one grain include tunnelling.", "By the fitted force constants, the lowest optical mode at Γ is 120 cm⁻¹, with 85% of its kinetic energy on Cu and 11% on F; and the lowest mode of the waves that double the cell, at the zone-boundary point q = (1, 0, 0), is 62 cm⁻¹, moving the atoms mostly along a, with 57% of its kinetic energy on Cu, 23% on O and 20% on F. A mode can be low because its atoms are heavy, so these shares needn't show which atom is held most loosely.", "A separate calculation of its harmonic spectrum, by frozen waves, found no imaginary mode at its own wavevectors.", "The remaining notes are on the crystal's structure and ground state.", "The crystal's relaxation moved far from the starting structure.", "The crystal's strongest bonds, judged by their lengths, formed layers before its relaxation, and now form a three-dimensional network.", "Another structure of this formula, one from the Materials Project in space group Pmn2_1, lies 8 meV per atom below the crystal."]}, "run_times": {"this_property": ["Drawing of randomly displaced supercells: 1 s on 4 vCPUs (AMD EPYC).", "r²SCAN+rVV10 single point, 182 runs: from 6 s (24 atoms, 72 k-points) to 68 s (40 atoms, 128 k-points) on 16 vCPUs, summing to 52 min.", "phono3py and FourPhonon, phonon Boltzmann transport with three-phonon scattering and randomly sampled four-phonon processes, after a fit of force constants to given forces (8 atoms, 1,386 three-phonon q-points): 4.2 min on 16 vCPUs (AMD EPYC).", "Together these used 15 vCPU-hours."]}}